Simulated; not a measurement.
{"formula": "Ti3W(PO4)6", "space_group": "R3", "property": "phonon spectrum", "method": {"name": "harmonic phonons by finite displacements in r²SCAN", "program": "The DFT code for the forces and phonopy 4.13 for the interpolation, with our own scripts for the force constants and sums", "known_error": "In our tests of r²SCAN on insulators without moments, the highest optical frequency at Γ, without any longitudinal shift, was typically 1.3% from the measured one (91 crystals) and the entropy at 298 K 1.2% (62), with nine in ten within about 6 and 4%, but one soft polar mode was 30% too low."}, "notes": ["The force constants are from frozen waves at 4 distinct wavevectors, on a superlattice that is at least 17 Å across.", "The LO–TO splitting is from Born charges and ε∞ found by perturbation theory with r²SCAN.", "The optical frequencies at Γ are without the shift of the longitudinal modes.", "The sums over the modes are given whether or not the crystal survives to each temperature, and leave out anharmonicity and thermal expansion.", "An instability between the calculated wavevectors could be missed, as could a weak one to a uniform strain.", "The Debye temperature is that of a Debye spectrum with the same mean frequency, and can lie far from the usual one, which rests on the sound waves.", "The dispersion's lines are in the reciprocal axes of the conventional cell, and run from Γ up to the wave that doubles the primitive cell. A point with * is interpolated, which is least sure for the lowest branches, and can make a real mode imaginary. At ζ = 0 the longitudinal modes have their shift for that direction. Only the lowest and the highest modes are listed, and … stands for the rest.", "Wavevectors q are in the reciprocal axes of the conventional cell.", "The values leave out spin–orbit coupling.", "The remaining notes are on the crystal's structure and ground state.", "The gap in r²SCAN is typically 20 to 30% too narrow, by our tests."], "structure": {"cell": {"a": 8.517, "c": 21.923}, "sites": [["Ti", "3a", 0, 0, 0], ["Ti", "3a", 0, 0, 0.2187], ["Ti", "3a", 0, 0, 0.5019], ["W", "3a", 0, 0, 0.7184], ["P", "9b", 0.0005, 0.7229, 0.1106], ["P", "9b", 0.0009, 0.2849, 0.6078], ["O", "9b", 0.0159, 0.8235, 0.0522], ["O", "9b", 0.0147, 0.8263, 0.7671], ["O", "9b", 0.0477, 0.2029, 0.5546], ["O", "9b", 0.0569, 0.2095, 0.267], ["O", "9b", 0.1528, 0.4776, 0.6178], ["O", "9b", 0.1607, 0.478, 0.3336], ["O", "9b", 0.1711, 0.7119, 0.1207], ["O", "9b", 0.1809, 0.7215, 0.8319]], "relaxed_in": "r²SCAN", "starting_structure": "a calculated one from the Materials Project"}, "values": {"has_imaginary_modes": false, "highest_frequency_cm-1": 1284, "optical_frequencies_at_gamma_cm-1": [46, 46, 86, 115, 115, 131, 134, 134, 147, 152, 152, 160, 173, 173, 175, 188, 194, 194, 196, 217, 217, 226, 240, 240, 272, 272, 272, 281, 281, 284, 289, 291, 291, 311, 311, 314, 321, 321, 329, 335, 336, 336, 362, 362, 375, 376, 376, 413, 413, 421, 423, 423, 439, 448, 448, 456, 471, 538, 538, 552, 552, 555, 565, 579, 581, 581, 596, 596, 600, 625, 626, 626, 655, 655, 664, 864, 864, 881, 902, 902, 1029, 1029, 1046, 1046, 1056, 1059, 1059, 1060, 1074, 1074, 1091, 1091, 1095, 1101, 1101, 1115, 1175, 1256, 1280], "highest_longitudinal_frequency_at_gamma_cm-1": 1284, "frequencies_at_zone_boundary_cm-1": {"q = (1/2, 0, 1/2)": [38, 42, 64, 68, 75, 92, 97, 106, 116, 124, 125, 132, 141, 150, 160, 180, 183, 187, 197, 204, 215, 218, 223, 229, 233, 241, 243, 247, 253, 259, 270, 275, 277, 285, 288, 298, 301, 305, 316, 318, 332, 334, 339, 346, 354, 363, 372, 377, 396, 404, 408, 414, 425, 426, 437, 438, 440, 451, 456, 463, 545, 551, 553, 565, 569, 573, 576, 577, 588, 590, 592, 595, 634, 637, 639, 642, 651, 658, 867, 876, 897, 908, 911, 1028, 1037, 1045, 1048, 1054, 1056, 1063, 1072, 1074, 1091, 1092, 1095, 1101, 1104, 1109, 1167, 1235, 1258, 1274], "q = (0, 1/2, 1)": [63, 64, 74, 75, 80, 86, 102, 106, 111, 116, 121, 126, 132, 136, 141, 154, 161, 165, 179, 199, 209, 218, 227, 234, 243, 248, 251, 262, 268, 276, 279, 281, 285, 290, 300, 303, 306, 310, 313, 321, 326, 329, 330, 340, 349, 358, 372, 377, 392, 399, 402, 408, 419, 430, 434, 439, 443, 444, 456, 460, 540, 548, 552, 562, 567, 572, 577, 581, 583, 590, 592, 599, 626, 632, 643, 647, 655, 658, 867, 876, 890, 905, 919, 1029, 1037, 1044, 1047, 1056, 1059, 1063, 1072, 1074, 1092, 1093, 1096, 1100, 1101, 1109, 1164, 1228, 1262, 1276], "q = (0, 0, 3/2)": [67, 76, 76, 76, 87, 87, 95, 95, 120, 120, 120, 141, 146, 146, 164, 165, 165, 184, 196, 213, 213, 216, 224, 230, 230, 236, 243, 243, 260, 260, 275, 275, 282, 282, 297, 300, 309, 309, 311, 320, 320, 326, 335, 335, 351, 351, 393, 393, 397, 401, 401, 413, 426, 426, 436, 439, 439, 449, 464, 480, 551, 551, 556, 562, 562, 570, 578, 578, 586, 590, 590, 591, 641, 641, 644, 644, 645, 659, 862, 862, 902, 902, 931, 1029, 1029, 1046, 1046, 1054, 1058, 1058, 1074, 1074, 1092, 1092, 1100, 1100, 1101, 1107, 1165, 1223, 1263, 1283]}, "dispersion_cm-1": {"(ζ, 0, 0)": {"ζ = 0": [0, 0, 0, 46, 46, 86, 115, 115, 131, 134, 134, 147, 152, 153, 160, 173, 174, 175, "…", 1115, 1175, 1224, 1256, 1280], "ζ = 3/4*": [47, 61, 67, 72, 80, 84, 99, 103, 121, 126, 129, 135, 140, 149, 154, "…", 1111, 1165, 1224, 1264, 1279], "ζ = 3/2": [63, 64, 74, 75, 80, 86, 102, 106, 111, 116, 121, 126, 132, 136, 141, "…", 1109, 1164, 1228, 1262, 1276]}, "(ζ, ζ, 0)": {"ζ = 0": [0, 0, 0, 46, 46, 86, 115, 115, 131, 134, 134, 147, 152, 153, 160, 173, 174, 175, "…", 1115, 1175, 1224, 1256, 1280], "ζ = 1/3*": [42, 51, 69, 74, 80, 82, 90, 99, 111, 119, 127, 131, 139, 148, 155, "…", 1108, 1165, 1234, 1258, 1275], "ζ = 1/2": [63, 64, 74, 75, 80, 86, 102, 106, 111, 116, 121, 126, 132, 136, 141, "…", 1109, 1164, 1228, 1262, 1276]}, "(0, 0, ζ)": {"ζ = 0": [0, 0, 0, 46, 46, 86, 115, 115, 131, 134, 134, 147, 152, 152, 160, 173, 173, 175, 188, 194, 194, 196, 217, 217, "…", 1115, 1169, 1202, 1272, 1284], "ζ = 3/4*": [40, 43, 44, 68, 72, 84, 101, 109, 128, 134, 134, 142, 144, 145, 160, "…", 1113, 1166, 1212, 1270, 1283], "ζ = 3/2": [67, 76, 76, 76, 87, 87, 95, 95, 120, 120, 120, 141, 146, 146, 164, 165, 165, 184, 196, 213, 213, 216, "…", 1107, 1165, 1223, 1263, 1283]}}, "density_of_states": {"bin_width_cm-1": 100, "percent_of_modes": [7, 12, 16, 13, 11, 12, 6, 0, 3, 2, 12, 4, 3]}, "mean_frequency_cm-1": 509, "mean_frequency_by_element_cm-1": {"Ti": 328, "W": 211, "P": 642, "O": 511}, "debye_temperature_of_the_mean_frequency_K": 977, "widest_gap_cm-1": 196, "branch_groups": [{"branches": 60, "range_cm-1": [0, 480], "kinetic_energy_percent": {"O": 74, "Ti": 13}}, {"branches": 12, "range_cm-1": [537, 602], "kinetic_energy_percent": {"O": 53, "P": 38}}, {"branches": 6, "range_cm-1": [625, 666], "kinetic_energy_percent": {"O": 57, "P": 36}}, {"branches": 5, "range_cm-1": [862, 932], "kinetic_energy_percent": {"O": 76, "P": 23}}, {"branches": 7, "range_cm-1": [1027, 1064], "kinetic_energy_percent": {"O": 62, "P": 37}}, {"branches": 2, "range_cm-1": [1072, 1075], "kinetic_energy_percent": {"O": 71, "P": 29}}, {"branches": 6, "range_cm-1": [1088, 1115], "kinetic_energy_percent": {"O": 91}}, {"branches": 1, "range_cm-1": [1163, 1175], "kinetic_energy_percent": {"O": 76, "P": 24}}, {"branches": 1, "range_cm-1": [1202, 1236], "kinetic_energy_percent": {"O": 66, "P": 34}}, {"branches": 2, "range_cm-1": [1256, 1284], "kinetic_energy_percent": {"O": 66, "P": 34}}], "zero_point_energy_meV_per_atom": 94.7, "vibrational_free_energy_meV_per_atom": {"50 K": 95, "100 K": 93, "200 K": 86, "298 K": 73, "600 K": 2, "1000 K": -143}, "vibrational_entropy_J_per_K_mol_atoms": {"50 K": 1.1, "100 K": 3.9, "200 K": 10.1, "298 K": 15.7, "600 K": 28.8, "1000 K": 40.3}, "isochoric_heat_capacity_J_per_K_mol_atoms": {"50 K": 2.3, "100 K": 6.0, "200 K": 12.1, "298 K": 15.9, "600 K": 21.3, "1000 K": 23.5}, "isochoric_specific_heat_at_298_K_J_per_g_K": 0.602, "mean_on_site_force_constant_N_per_m": {"Ti": 390, "W": 787, "P": 976, "O": 362}, "rms_displacement_along_one_axis_at_298_K_Å": {"Ti": 0.07, "W": 0.06, "P": 0.072, "O": 0.115}, "rms_displacement_along_one_axis_at_0_K_Å": {"Ti": 0.039, "W": 0.027, "P": 0.04, "O": 0.062}, "rms_displacement_by_axis_at_298_K_Å": {"Ti": {"c": 0.073, "perpendicular to c": 0.068}, "W": {"c": 0.063, "perpendicular to c": 0.059}, "P": {"c": 0.077, "perpendicular to c": 0.07}, "O": {"c": 0.118, "perpendicular to c": 0.113}}}, "ground_state": {"method": "r²SCAN", "program": "dft", "energy_above_hull_meV_per_atom": 2, "magnetic_order": "none"}, "notes_on_the_results": {"notes": ["The zone's boundary is listed only where a wave doubles the cell. The softest mode there has 80% of its kinetic energy on O and 13% on P. O moves furthest."]}, "run_times": {"this_property": ["r²SCAN single point, 307 runs: from 12 s (34 atoms, 4×4×4 k-mesh) to 2.0 min (68 atoms, 32 k-points) on 16 vCPUs, summing to 3.6 h.", "r²SCAN DFPT permittivity and Born charges with their ground state (34 atoms, 50 k-points, further k-points of its own for the field's response): 33 s on 16 vCPUs (Intel Xeon).", "phonopy, phonon spectrum and thermal properties from given force constants (34 atoms): 13 s on 4 vCPUs (AMD EPYC).", "phonopy, phonon density of states from given force constants (34 atoms): 6 s on 4 vCPUs (AMD EPYC).", "phonopy, phonon dispersion from given force constants (34 atoms): 2 s on 4 vCPUs (AMD EPYC).", "Together these used 58 vCPU-hours."]}}